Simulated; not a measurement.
{"property": "core-level binding energies and their shifts (XPS)", "surface": "α-quartz SiO₂(0001) with 9.7 geminal silanols per nm²", "species": "O (oxygen atom), adsorbed whole. It is bonded to 1 O and 1 Si of the surface. Within the slab 1 Si–O bond opened.", "structure_from": "r²SCAN+rVV10 in our DFT code relaxed it, after a search with a learned potential. It's the lowest structure found in which the adsorbate stays whole, but the search also met a lower product of a reaction. In that functional it lies at -1.07 eV from the clean slab and the free adsorbate.", "series": ["Core levels after adsorption of single atoms on α-quartz SiO₂(0001) with 9.7 geminal silanols per nm², changing the element", "Core levels after adsorption of OHx on α-quartz SiO₂(0001) with 9.7 geminal silanols per nm², changing the number of H", "Core levels after adsorption of O on hydroxylated SiO₂, changing its form and face", "Core levels after adsorption of O on α-quartz SiO₂(0001), changing how the surface is ended"], "slab": "The slab was cut from the bulk crystal, with five planes of Si. Its lowest layers are held at the bulk's places, and their cut bonds are capped with OH. Its top was annealed with the learned potential PET-MAD-S 1.6, and r²SCAN+rVV10 then chose among several forms. Here its cell has 35 Si, 85 O and 28 H in all, on 1.44 nm², which makes 0.70 of the added species per nm².", "definition": "A binding energy is the energy that takes one electron out of that atom's core shell, with the other electrons relaxed and the nuclei held, as in the main line of an X-ray photoelectron spectrum (XPS). It counts from the clean face's vacuum level, with the substrate's own lines held where they are on the clean face, as spectra are aligned in practice. A measured spectrum counts from the sample's Fermi level, and so lies several eV lower, so it's the distances between the lines here, the substrate's included, that compare with one. A shift is this line less the other, so that a positive one is a higher binding energy. Its initial-state part is the change in the depth of the shell's Kohn–Sham level without a hole, and its final-state part is the rest, which is negative where the hole is better screened. Satellites, multiplets and vibrations are left out.", "method": "Plane-wave PAW DFT in VASP 6.6.1, in r²SCAN, HSE06 and PBEsol, all on that one structure, with a cutoff of 450 eV, real-space projectors, Gaussian smearing of 0.05 eV, the Γ point, and the Coulomb kernel cut off across the vacuum. The PAW files are Si_GW, O and H. Each energy is the difference of two self-consistent total energies, with and without the hole (ΔSCF). The hole is spherical and has no spin, and the rest of the core is frozen. The runs have no spin. The electron leaves the slab. Our own classical correction turns the thin slab, with a hole in every cell, into a thick solid with one hole. It treats the hole as a charge in a layered dielectric (after Komsa and Pasquarello, Phys. Rev. Lett. 110, 095505, 2013), whose permittivity is the slab's own answer to a field in r²SCAN. With a hole the bands' fillings are held, with few or no empty bands, so VASP's warnings of too few bands and of their order are expected. The energy is minimised until a step gains under 3 meV, or for at most 16 steps (twice, if those still gain over 30), in PBEsol from the ground state's orbitals, and then in each other functional from the last one's. That aims at the state which grows out of the ground state, though where the hole pulls an empty level down, electrons can drift into it. Charges are Bader's, from critic2, and count the hole's own. They're only a rough guide to a shift, since a hole makes its atom's basin swell, and the border between two atoms of one element moves easily. So a species' gain of Bader electrons overstates what the hole draws from the slab, most of all where its atom is bonded to the surface. A bond here is a distance within about 0.4 Å of the sum of two covalent radii.", "scale": "The calculation gives only differences, so each functional is made to match one measured line of each element, which no shift depends on: O 1s at 539.9 eV in H2O gas (as given by Ozaki et al., 2016); Si 2p3/2 at 107.1 eV in SiH4 gas (our estimate from the 107.3 eV that Ozaki et al., 2016 give for Si 2p, which we take for the doublet's centre).", "known_errors": "Our lab check was on OH, water and small molecules on oxides, half of them on TiO₂. r²SCAN missed 14 measured shifts between two lines of one element in one sample by 0.30 eV on average, or 11% of their mean size (HSE06 by 0.31 eV and PBEsol by 0.29 eV), and by 1.1 at most, and had the right sign in 14 of the 14 of 0.2 eV or more. It missed 4 distances between lines of unlike elements by 0.34 eV on average, or 0.16% (HSE06 by 0.26 eV and PBEsol by 0.53 eV), and by 0.5 at most. That met our own marks. It had no case like this one, with such a species on this sort of substrate, so these values' errors may be larger. On the molecules by which we chose the PAW files, r²SCAN's shifts differed on average from those of all-electron PySCF, whose whole core relaxes, by 0.03 eV for O (2%; 8 molecules; 0.05 eV in the final-state part alone) and 0.18 eV for Si (7%; 6 molecules; 0.11 eV in the final-state part alone). In tests on a few insulators and semiconductors, a line moved by 0.03 eV on average and 0.16 at most with the holes twice as far apart, at the same coverage (21 holes, in PBEsol); by 0.03 eV on average and 0.10 at most with a thicker slab (9 holes, in PBEsol); by 0.01 eV on average and 0.08 at most with a finer k-mesh (15 holes, in PBEsol); by 0.03 eV on average and 0.13 at most with a cutoff of 600 eV and exact projectors (9 holes, in r²SCAN). Between our thin slabs of one compound, the distance of the substrate's own lines from each other varies by up to about 0.4 eV (0.7 in SrTiO₃). No shift of a surface species from a free molecule was checked against measurements, and such a one also has the error of the face's vacuum level. The lines are for this coverage, and include the field of the species in the other cells. In three PBEsol tests outside metals, a quarter of the coverage moved a line by 0.14 to 0.37 eV, or 14 to 27% of the species' change to the vacuum level. A line also depends on its structure: bonds 0.02 Å shorter moved one molecule's Hf 4f by 0.22 eV.", "substrate": {"about": "Its own lines are of a hole on one atom near the clean slab's middle, which is only 5 Å under its outermost atoms, moved by their initial-state shifts to the mean of that element's atoms there.", "binding_energy_eV": {"Si 2p3/2": {"r²SCAN": 108.69, "HSE06": 108.74, "PBEsol": 108.44}, "O 1s": {"r²SCAN": 538.0, "HSE06": 537.98, "PBEsol": 537.98}}, "electronic_permittivity_in_the_slab's_middle_in_r²SCAN": 2.5, "change_of_the_vacuum_level_from_the_clean_face's_in_r²SCAN_eV": 0.12}, "lines": [{"line": "O 1s", "atom": "O1", "which_is": "O, bonded to O and Si of the surface", "atoms_like_it_with_itself": 1, "bond_lengths_ang": {"surface O": [1.49], "surface Si": [1.67]}, "height_over_the_clean_face's_outermost_heavy_atom_ang": -0.8, "doubt": "Its energy was slow to settle, probably as electrons drifted into a level that the hole pulls down. So every functional's value may include some or all of that transfer, and a measured line may be split, or lie higher. ", "binding_energy_eV": {"r²SCAN": 538.96, "HSE06": 539.1, "PBEsol": 538.94}, "shifts": [{"from": "the substrate's own line", "eV": {"r²SCAN": 0.95, "HSE06": 1.11, "PBEsol": 0.96}, "initial-state_part_in_r²SCAN_eV": 1.31, "final-state_part_in_r²SCAN_eV": -0.36}, {"from": "free H2O's O bonded to 2 H", "eV": {"r²SCAN": -0.94, "HSE06": -0.8, "PBEsol": -0.96}, "initial-state_part_in_r²SCAN_eV": 2.06, "final-state_part_in_r²SCAN_eV": -3.0}], "in_r²SCAN": {"bader_charge_without_and_with_the_hole_e": [-0.82, -0.46], "species'_gain_of_bader_electrons_with_the_hole": 0.64, "correction_for_the_hole's_images_already_included_eV": 2.22}}, {"line": "O 1s", "atom": "O2", "which_is": "surface O bonded to Si, and to O of the species", "atoms_like_it_with_itself": 1, "bond_lengths_ang": {"Si": [1.66], "species O": [1.49]}, "height_over_the_clean_face's_outermost_heavy_atom_ang": -1.8, "doubt": "Its energy was slow to settle, probably as electrons drifted into a level that the hole pulls down. So every functional's value may include some or all of that transfer, and a measured line may be split, or lie higher. ", "binding_energy_eV": {"r²SCAN": 539.02, "HSE06": 539.15, "PBEsol": 539.0}, "shifts": [{"from": "the substrate's own line", "eV": {"r²SCAN": 1.01, "HSE06": 1.17, "PBEsol": 1.02}, "initial-state_part_in_r²SCAN_eV": 1.36, "final-state_part_in_r²SCAN_eV": -0.35}], "in_r²SCAN": {"bader_charge_without_and_with_the_hole_e": [-0.83, -0.47], "correction_for_the_hole's_images_already_included_eV": 2.22}}, {"line": "Si 2p3/2", "atom": "Si3", "which_is": "surface Si bonded to 3 O, and to O of the species", "atoms_like_it_with_itself": 1, "bond_lengths_ang": {"O": [1.61, 1.62, 1.63], "species O": [1.67]}, "height_over_the_clean_face's_outermost_heavy_atom_ang": -0.6, "binding_energy_eV": {"r²SCAN": 108.38, "HSE06": 108.45, "PBEsol": 108.14}, "shifts": [{"from": "the substrate's own line", "eV": {"r²SCAN": -0.3, "HSE06": -0.28, "PBEsol": -0.29}, "initial-state_part_in_r²SCAN_eV": -0.46, "final-state_part_in_r²SCAN_eV": 0.16}], "in_r²SCAN": {"bader_charge_without_and_with_the_hole_e": [3.21, 3.44], "correction_for_the_hole's_images_already_included_eV": 2.28}}], "agreement_of_the_functionals": {"shifts_whose_sign_they_agree_on": 4, "shifts_whose_sign_they_disagree_on": 0, "their_mean_span": "0.12 eV, or 16% of the shifts' mean size"}, "clean_face's_top_atoms'_binding_energies_in_r²SCAN_eV": ["O bonded to H and Si, 0.3 Å deep: 538.32", "Si bonded to 4 O, 1.0 Å deep: 108.69", "O bonded to 2 Si, 1.5 Å deep: 538.17", "O bonded to 2 Si, 2.3 Å deep: 538.12", "Si bonded to 4 O, 2.8 Å deep: 108.73"], "structure": {"about": "In Å, with z along the outward normal. The atoms with lines are numbered, and the rest of the species and the slab's nearest atoms follow.", "cell_ang": [[12.878, 0.0, 0.0], [-6.439, 11.153, 0.0], [0.0, 0.0, 20.0]], "atoms": ["O1 0.00 0.00 0.00", "O2 0.79 -0.67 -1.07", "Si3 -1.22 -1.13 0.15", "O -0.46 -2.40 0.77", "O -2.23 -0.32 1.13", "O -1.91 -1.39 -1.31", "Si 0.89 0.58 -2.15", "H -3.19 -0.50 1.01", "H -0.78 -3.33 0.79", "O 1.56 -0.17 -3.39", "H 1.89 -1.97 0.81", "H -1.73 1.65 0.88", "O 1.84 1.71 -1.51", "O -0.52 1.21 -2.61", "O -1.24 2.45 0.65", "H 3.14 -0.06 0.67", "H 0.92 2.72 0.84", "Si -2.85 -2.54 -1.95", "O 2.85 -1.82 0.83", "O 2.85 -3.09 -1.49", "O -3.32 -3.44 -0.70", "O 0.51 -3.46 -2.72", "Si 2.77 2.05 -0.23", "O 3.53 0.81 0.46", "O 1.86 2.95 0.79"]}, "run_times": ["the ground state of a slab in VASP, in PBEsol and then r²SCAN and then HSE06, with its answer to a field (148 atoms): 3,021 s on 16 vCPUs (AMD EPYC).", "a core hole of a slab in VASP, in PBEsol and then r²SCAN and then HSE06, 3 runs (148 atoms): 1,227 to 1,473 s each on 16 vCPUs (AMD EPYC)."]}